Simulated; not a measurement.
{"formula": "ThGeO4", "space_group": "I4_1/a", "property": "Seebeck coefficient against doping and temperature", "of": {"carriers": "electrons"}, "method": {"name": "Boltzmann equation at a constant relaxation time, on HSE06's bands with spin–orbit coupling, as our own script fitted them to its levels and r²SCAN's", "program": "The DFT code and BoltzTraP2 26.3.1", "known_error": "In our only tests with gaps over 1 eV in r²SCAN, on three oxides and TiCoSb, whose gaps reach 2.2 eV, it fell short of all 14 measured coefficients, typically by a third."}, "notes": ["BoltzTraP2 interpolated the bands from 119 k-points that symmetry leaves distinct, and misses further points near the edges by about 1 meV.", "Each mass is that of one parabolic band with as many electrons and the same conductivity or Seebeck coefficient.", "The values without an axis are for grains of all orientations side by side.", "While one sign of carrier conducts, the coefficient depends on how the relaxation time changes with energy, and not on its length. The second set of values has scattering in proportion to the density of states, which in doped crystals missed measurements by more, nearly always falling short, and sometimes had the wrong sign.", "Doping only moves the Fermi level in the static crystal's bands, which is crude at 10²¹ per cm³. Phonon drag and polarons are left out, and whether the crystal can be so doped or so heated isn't calculated.", "The remaining notes are on the crystal's structure and ground state.", "The gap in r²SCAN is typically 20 to 30% too narrow, by our tests."], "structure": {"origin_choice": 2, "cell": {"a": 5.152, "c": 11.546}, "sites": [["Th", "4a", 0, 0.25, 0.125], ["Ge", "4b", 0, 0.25, 0.625], ["O", "16f", 0.1486, 0.0044, 0.2962]], "relaxed_in": "r²SCAN", "starting_structure": "a calculated one from the Materials Project"}, "values": {"net_doping_per_cm3": [1e+18, 1e+19, 1e+20, 1e+21], "seebeck_coefficient_microvolt_per_K": {"300 K": [-405, -214, -72, -70], "600 K": [-513, -319, -159, -112], "900 K": [-616, -420, -247, -140]}, "seebeck_coefficient_with_scattering_by_density_of_states_microvolt_per_K": {"300 K": [-351, -166, -39, 36], "600 K": [-442, -248, -76, 44], "900 K": [-507, -311, -126, 15]}, "seebeck_coefficient_by_axis_microvolt_per_K": {"a": {"300 K": [-405, -215, -73, -77], "600 K": [-517, -323, -167, -122], "900 K": [-627, -431, -259, -150]}, "c": {"300 K": [-404, -214, -71, -48], "600 K": [-505, -310, -144, -82], "900 K": [-591, -395, -218, -110]}}, "conductivity_over_relaxation_time_1e18_per_ohm_m_s": {"300 K": [0.053, 0.53, 4.8, 29], "600 K": [0.048, 0.47, 4.2, 26], "900 K": [0.038, 0.37, 3.4, 23]}, "conductivity_over_relaxation_time_by_axis_1e18_per_ohm_m_s": {"a": {"300 K": [0.052, 0.52, 4.7, 33], "600 K": [0.047, 0.47, 4.3, 30], "900 K": [0.039, 0.38, 3.5, 26]}, "c": {"300 K": [0.056, 0.55, 4.9, 22], "600 K": [0.049, 0.48, 4.2, 20], "900 K": [0.036, 0.35, 3.1, 17]}}, "fermi_level_above_the_conduction_band_bottom_eV": {"300 K": [-0.06, 0.01, 0.14, 0.36], "600 K": [-0.17, -0.05, 0.11, 0.33], "900 K": [-0.33, -0.15, 0.04, 0.29]}, "conductivity_mass_in_electron_masses": {"300 K": [0.53, 0.53, 0.59, 0.97], "600 K": [0.59, 0.6, 0.66, 1.1], "900 K": [0.75, 0.76, 0.83, 1.2]}, "seebeck_mass_in_electron_masses": {"300 K": [0.5, 0.5, 0.54, 2.4], "600 K": [0.58, 0.59, 0.72, 2.1], "900 K": [0.86, 0.87, 1.0, 1.8]}, "highest_power_factor_over_relaxation_time_1e10_W_per_m_K2_s": {"300 K": 14, "600 K": 33, "900 K": 45}, "doping_at_that_power_factor_per_cm3": {"300 K": 1e+21, "600 K": 1e+21, "900 K": 1e+21}, "seebeck_coefficient_at_that_power_factor_microvolt_per_K": {"300 K": -70, "600 K": -112, "900 K": -140}, "with_a_coefficient_of_at_least_100_microvolt_per_K": {"highest_power_factor_over_relaxation_time_1e10_W_per_m_K2_s": {"300 K": 2.8}, "doping_at_that_power_factor_per_cm3": {"300 K": 3e+19}, "seebeck_coefficient_at_that_power_factor_microvolt_per_K": {"300 K": -130}}, "gap_of_these_bands_eV": 6.04}, "ground_state": {"method": "r²SCAN", "program": "dft", "energy_above_hull_meV_per_atom": 0, "magnetic_order": "none"}, "notes_on_the_results": {"notes": ["The bands are r²SCAN's, corrected by a fit to HSE06's own levels at 39 k-points. Near the edges the fit misses a point that is left out of it by about 5 meV, on average.", "The bands have a gap of 6.04 eV, against a gap of 4.87 eV in r²SCAN with spin–orbit coupling. HSE06 places f bands only roughly, so these results would be unreliable if the narrow f bands of Th lay near a band edge, which this calculation doesn't tell.", "Within 0.3 eV of their bottom, the conduction bands have minima at Γ (one valley) and at a point near k = (0.52, 0.14, 0) (4 valleys, 0.29 eV higher). Here k is in the reciprocal axes of the conventional cell. Valleys with a barrier of under 15 meV between them count as one.", "The highest power factor is sought among the dopings of 10¹⁷ to 10²¹ per cm³ that give the coefficient the carriers' own sign, and leave the Fermi level within 0.5 eV of the gap. At 300, 600 and 900 K it is still rising at one of those limits. At 300 K its coefficient is under 100 μV/K in size, so the carriers' own conduction of heat would leave a poor thermoelectric."]}, "run_times": {"this_property": ["r²SCAN+SOC single point with band energies, 6 runs (12 atoms, 75 k-points): from 10 s (bands at 3 k-points) to 25 s (bands at 65 k-points) on 16 vCPUs (Intel Xeon), summing to 1.8 min.", "Gaussian-process model of a hybrid's correction to the bands, 3 runs: 2 to 3 s each on 4 vCPUs (AMD EPYC), summing to 7 s.", "HSE06+SOC single point with band energies, 2 runs (12 atoms, 32 k-points, light settings): 71 s (bands at 13 k-points) and 2.6 min (bands at 18 k-points) on 16 vCPUs (Intel Xeon).", "BoltzTraP2, band interpolation and Boltzmann transport (12 atoms, 11 bands, 119 irreducible k-points): 7 s on 4 vCPUs (AMD EPYC).", "BoltzTraP2, band interpolation and search for valleys (12 atoms, 11 bands, 119 irreducible k-points): 3 s on 4 vCPUs (AMD EPYC).", "Together these used 89 vCPU-minutes."]}}